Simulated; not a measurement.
{"formula": "Rb2ZnGe2O6", "space_group": "C222_1", "property": "refractive index and optical absorption", "method": {"name": "r²SCAN by independent particles, moved to HSE06's gap, without excitons, local fields, phonons or spin–orbit coupling", "program": "dft", "known_error": "In our tests on 54 crystals with direct gaps over 1.2 eV, it missed the refractive index measured below the gap by 3% on average, while Abbe numbers were about a quarter too high, and absorption near the edge was often only half the measured."}, "notes": ["The remaining notes are on the crystal's structure and ground state.", "The gap in r²SCAN is typically 20 to 30% too narrow, by our tests."], "structure": {"cell": {"a": 6.609, "b": 9.86, "c": 10.962}, "sites": [["Rb", "8c", 0.1152, 0.1738, 0.0752], ["Zn", "4b", 0, 0.8085, 0.25], ["Ge", "8c", 0.1555, 0.4828, 0.8607], ["O", "4a", 0.5129, 0, 0], ["O", "4b", 0, 0.4375, 0.25], ["O", "8c", 0.1269, 0.0798, 0.625], ["O", "8c", 0.1964, 0.313, 0.83]], "relaxed_in": "r²SCAN", "starting_structure": "a guess, made by putting other elements into another crystal's structure, and relaxing or resizing it with learned potentials"}, "values": {"refractive_index_at_long_wavelengths": 1.67, "electronic_permittivity": 2.79, "refractive_index_at_589_nm": 1.69, "refractive_index_at_589_nm_by_polarisation": {"along a": 1.69, "along b": 1.7, "along c": 1.68}, "birefringence_at_long_wavelengths": 0.023, "birefringence_at_589_nm": 0.024, "abbe_number": 46, "onset_of_direct_absorption_at_1_per_μm_eV": 4.9, "onset_above_band_gap_eV": 0.1, "onset_of_direct_absorption_at_10_per_μm_eV": 5.92, "direct_absorption_at_589_nm_per_μm": 0, "efficiency_of_an_ideal_solar_cell_0.5_μm_thick_by_direct_absorption_percent": 0.0}, "ground_state": {"method": "r²SCAN", "program": "dft", "energy_above_hull_meV_per_atom": 0, "magnetic_order": "none"}, "notes_on_the_results": {"notes": ["Every transition is moved up by 1.19 eV, which makes the least direct gap 4.80 eV, as in HSE06. That is also its band gap.", "The transition across r²SCAN's least direct gap, at Γ, is allowed: its Kane energy 2|p|²/m is 1.13 eV, as a mean over polarisations (0.00 along a, 0.00 along b and 3.4 along c).", "Some polarisation reaches 1 per μm at 4.82 eV, and at 5.02 eV all of them do, a spread of 0.20 eV. By axis, it is first reached at 5.02 eV along a, 4.95 eV along b and 4.82 eV along c.", "Up to 12 eV, the mean ε₂, smoothed by 0.1 eV, has peaks of 1.4 at 7.0 eV and 1.7 at 8.2 eV.", "The onsets share the error of HSE06's gap. In our tests on crystals other than halides to which it gave 4 to 6 eV, HSE06 missed 14 measured band gaps by 0.4 eV on average, nearly always too narrow, and 28 edges of absorption by as much, either way."]}, "run_times": {"this_property": ["HSE06 single point with band energies (22 atoms, 18 k-points, bands at 4 k-points): 28 s on 16 vCPUs (Intel Xeon).", "r²SCAN single point with independent-particle optics (22 atoms, 48 k-points, 24-point k-mesh for the optics, 167 bands, k·p interpolation between the k-points): 2.0 min on 4 vCPUs (Intel Xeon).", "r²SCAN single point with independent-particle optics (22 atoms, 48 k-points, 1 k-point for the optics, 41 empty bands): 55 s on 4 vCPUs (Intel Xeon).", "Together these used 19 vCPU-minutes."]}}